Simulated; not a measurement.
{"material": "amorphous SiO₂/largely crystalline HfO₂ with an oxide layer of 75% La and 25% Tl", "family": "dipole layers between amorphous silica and largely crystalline hafnia", "design": {"dopant": "Tl", "codopant": "La", "share": 75}, "added_cations_1e14_per_cm2": {"La": 5.44, "Tl": 1.81}, "method": "Learned potentials made this structure. NEP89 quenched the two films, and PET-MAD relaxed them, and then, with every mass set to 25 u, melted the middle of the stack at 5000 K, held it at 3200 K for 4.5 ps, cooled it to 1400 K in 9 ps and then to 100 K, and relaxed it. r²SCAN at 500 eV (PAW, Γ point, dipole correction) then relaxed it for up to 12 steps, towards 0.12 eV/Å. Atoms tagged 0 stayed where the potentials put them, and those tagged 2 moved as one body. The undoped stacks' and crystalline oxides' values were calculated beforehand in the DFT code, with the same PAW files. A threshold shift is the vacuum step of a blank, which is the same stack with a layer of HfO₂, less this stack's.", "check_against_measurements": "This method missed its check: for six elements, differences between mean shifts were 0.32 V off, where 0.25 was allowed and predicting no change gives 0.44. That supports a large change's direction, and not its size. The other quantities are unchecked. No measured shift was compared for Tl.", "limits": "There is no silicon channel, gate metal or fixed charge, and the layer was put at the interface by hand. The potentials have no explicit long-range electrostatics. PET-MAD's energies favour large dipoles more than r²SCAN's do, so it probably exaggerates differences between layers. The slab's free faces can set its gap. The melt's height is fixed by an assumed volume for each oxide, which the added thickness mostly repeats.", "note": "This is one small glass. Its step scatters from glass to glass by 0.6 to 1.2 V, depending on the layer, so only the mean of many is a prediction. A state's shares are as the DFT code divides it among the atoms, and another division would give other shares.", "zero_of_the_shifts": "The blank only adds HfO₂ to HfO₂, which should shift nothing, yet its vacuum step lies 0.26 ± 0.05 V from that of the stack with no layer, for an unknown cause. So the zero of these shifts is unsure by about that much, and those from the blank were mostly more negative than the measured ones.", "threshold_shift_of_all_cells_V": {"mean": -0.825, "standard_error": 0.069, "cells": 127, "mean_from_the_stack_with_no_layer": -0.556}, "r2SCAN": {"vacuum_step_hafnia_less_silica_eV": -0.119, "slab_gap_eV": 3.761, "highest_filled_state_shares": {"Si": 0.0, "O": 0.94, "Hf": 0.05, "Tl": 0.0, "La": 0.0}, "lowest_empty_state_shares": {"Si": 0.06, "O": 0.41, "Hf": 0.0, "Tl": 0.31, "La": 0.23}, "threshold_shift_V": -1.486, "largest_force_left_eV_per_angstrom": 0.074, "dopants": {"La": {"effective_coordination_number": 5.09, "oxygen_bond_angstrom": 2.405, "share_of_its_oxygens_on_Si": 0.65, "share_of_its_oxygens_on_Hf": 0.5}, "Tl": {"effective_coordination_number": 3.09, "oxygen_bond_angstrom": 2.605, "share_of_its_oxygens_on_Si": 1.0, "share_of_its_oxygens_on_Hf": 0.0}}, "Si_O_Si_bridges": 38, "oxygens_on_one_Si": 20, "O_O_bonds": 0}, "structure_from_the_learned_potentials": {"cell_angstrom": [10.5, 10.5, 30.0], "elements": "Si Si O O Si O O Si O Si Si Si O O O O Si Si O O O O Si O O O O O Si O Si O O O O O Si O Si O Si O O O O O O O O O Si O Si Si Si Si O Si O O O O O Si Si O O O O O O Si O Hf O Hf O O O O O O O O O Hf O Hf Hf O O O O O O Hf Hf O Hf Hf O O O O O O Hf Hf O Hf Hf Hf O O Hf O Hf O O Hf O Hf O O Hf Hf O Hf O O O O O O Hf O O O O Hf O Hf O O O Tl La O La O Tl O O La La La La O O O O O", "tags": "011000010001101000101101010110100101011010111000000101110001111011010101222121111121211212211212111121122221112122212222222212112221112211221111111111111111111111", "positions_angstrom": [[4.136, 7.156, 6.538], [5.713, 7.06, 15.883], [7.304, 2.785, 11.14], [8.192, 3.64, 8.856], [0.783, 10.255, 6.19], [3.46, 0.611, 9.222], [5.888, 6.121, 8.757], [1.54, 5.48, 12.988], [10.328, 5.417, 8.135], [1.398, 2.364, 6.684], [1.23, 7.497, 6.109], [2.679, 7.461, 10.954], [8.613, 7.55, 12.373], [1.045, 3.868, 6.26], [4.204, 2.973, 12.844], [9.166, 0.664, 9.055], [3.33, 0.616, 7.615], [4.938, 7.411, 9.153], [2.615, 9.112, 10.925], [4.761, 0.127, 7.075], [2.061, 1.823, 14.006], [0.115, 5.98, 12.354], [5.347, 4.935, 7.734], [2.718, 1.367, 11.556], [4.253, 4.158, 8.644], [8.243, 9.571, 15.27], [7.31, 9.97, 7.291], [6.599, 3.056, 14.922], [9.302, 6.453, 11.47], [4.71, 5.647, 6.419], [8.54, 3.505, 10.432], [0.608, 2.029, 8.065], [0.932, 1.259, 5.554], [0.925, 0.393, 10.094], [3.703, 7.352, 8.097], [1.606, 6.739, 9.94], [5.804, 9.42, 7.359], [0.711, 0.648, 15.963], [6.765, 4.63, 14.631], [8.168, 1.87, 6.91], [10.459, 1.501, 9.466], [9.794, 10.191, 6.786], [5.773, 1.494, 18.146], [4.102, 2.982, 16.602], [1.863, 3.958, 12.37], [0.265, 6.257, 5.666], [1.03, 7.616, 7.738], [5.348, 8.243, 6.291], [2.071, 10.156, 7.208], [5.714, 8.797, 8.863], [7.937, 3.423, 7.283], [9.983, 2.68, 10.477], [8.584, 0.428, 7.533], [2.476, 0.188, 10.485], [2.652, 2.552, 12.695], [6.68, 9.469, 14.818], [6.418, 3.913, 7.106], [10.377, 4.962, 6.573], [2.784, 7.264, 5.681], [4.279, 7.16, 10.599], [6.31, 10.395, 13.549], [8.216, 5.146, 15.081], [4.535, 8.995, 18.738], [0.256, 6.779, 8.904], [1.63, 0.315, 14.655], [8.611, 5.026, 11.029], [2.973, 2.084, 6.985], [9.617, 7.158, 9.963], [0.846, 8.879, 5.339], [6.38, 5.032, 13.104], [8.918, 4.305, 6.328], [4.215, 1.939, 17.812], [3.634, 0.36, 24.597], [10.254, 7.358, 23.134], [6.12, 2.109, 22.834], [8.199, 5.155, 20.638], [6.118, 5.608, 22.841], [4.747, 7.442, 20.955], [6.651, 7.313, 17.178], [9.354, 5.495, 19.106], [4.244, 5.938, 18.591], [1.133, 3.56, 16.916], [0.869, 9.106, 22.841], [9.724, 9.293, 18.593], [0.866, 5.609, 22.847], [5.852, 7.451, 19.007], [9.417, 1.888, 18.09], [2.341, 2.109, 24.226], [3.3, 9.248, 16.925], [8.883, 3.857, 24.602], [8.843, 2.114, 22.638], [7.324, 8.649, 19.63], [10.024, 0.312, 21.046], [3.596, 2.115, 22.642], [7.727, 0.785, 19.937], [10.254, 3.858, 23.13], [2.624, 2.045, 20.742], [9.747, 7.127, 16.428], [5.992, 1.993, 20.183], [9.391, 2.047, 20.191], [6.119, 9.107, 22.838], [6.28, 7.897, 14.617], [1.186, 6.084, 18.218], [3.595, 9.106, 22.645], [3.632, 3.858, 24.6], [8.841, 5.607, 22.645], [2.34, 5.607, 24.23], [3.204, 8.879, 20.357], [1.595, 8.391, 16.183], [9.026, 9.115, 20.482], [2.34, 9.107, 24.229], [0.895, 1.784, 17.576], [8.883, 0.361, 24.592], [8.881, 7.358, 24.604], [7.589, 9.106, 24.226], [9.972, 7.317, 20.945], [10.257, 0.358, 23.125], [6.441, 3.857, 24.651], [3.591, 5.607, 22.644], [7.591, 2.109, 24.222], [3.631, 7.357, 24.598], [5.007, 0.359, 23.127], [6.444, 0.36, 24.651], [1.191, 3.856, 24.657], [0.798, 5.67, 20.175], [7.589, 5.607, 24.228], [6.525, 5.86, 20.016], [3.989, 5.486, 20.494], [1.194, 0.359, 24.652], [1.191, 7.36, 24.661], [6.441, 7.359, 24.654], [2.289, 4.332, 20.497], [0.958, 2.109, 19.613], [3.916, 2.535, 19.292], [5.003, 3.858, 23.126], [8.843, 9.104, 22.643], [5.028, 3.783, 21.072], [2.079, 8.944, 18.608], [0.869, 2.11, 22.838], [5.004, 7.356, 23.128], [4.996, 0.571, 21.04], [0.51, 7.954, 17.744], [10.098, 3.984, 21.036], [2.256, 7.025, 20.584], [5.812, 10.094, 16.094], [2.166, 4.015, 9.498], [5.555, 4.264, 11.347], [2.564, 6.628, 12.34], [3.032, 5.183, 16.604], [0.81, 9.859, 13.669], [8.117, 10.447, 11.922], [2.386, 0.147, 20.783], [4.18, 7.504, 16.241], [4.985, 1.56, 14.677], [9.963, 8.109, 14.359], [7.702, 10.432, 17.651], [9.587, 4.899, 16.818], [1.598, 5.526, 14.575], [3.043, 0.821, 17.602], [5.585, 5.466, 15.538], [7.671, 3.289, 20.288], [3.123, 10.306, 15.12]]}, "structure_after_r2SCAN": {"cell_angstrom": [10.5, 10.5, 30.0], "elements": "Si Si O O Si O O Si O Si Si Si O O O O Si Si O O O O Si O O O O O Si O Si O O O O O Si O Si O Si O O O O O O O O O Si O Si Si Si Si O Si O O O O O Si Si O O O O O O Si O Hf O Hf O O O O O O O O O Hf O Hf Hf O O O O O O Hf Hf O Hf Hf O O O O O O Hf Hf O Hf Hf Hf O O Hf O Hf O O Hf O Hf O O Hf Hf O Hf O O O O O O Hf O O O O Hf O Hf O O O Tl La O La O Tl O O La La La La O O O O O", "tags": "011000010001101000101101010110100101011010111000000101110001111011010101222121111121211212211212111121122221112122212222222212112221112211221111111111111111111111", "positions_angstrom": [[4.136, 7.156, 6.538], [5.694, 7.098, 15.715], [7.386, 2.812, 11.161], [8.192, 3.64, 8.856], [0.783, 10.255, 6.19], [3.46, 0.611, 9.222], [5.888, 6.121, 8.757], [1.483, 5.538, 12.98], [10.328, 5.417, 8.135], [1.398, 2.364, 6.684], [1.23, 7.497, 6.109], [2.675, 7.482, 10.966], [8.568, 7.619, 12.311], [1.045, 3.868, 6.26], [4.103, 3.105, 12.748], [9.166, 0.664, 9.055], [3.33, 0.616, 7.615], [4.938, 7.411, 9.153], [2.628, 9.131, 10.93], [4.761, 0.127, 7.075], [2.035, 1.898, 13.943], [0.093, 6.113, 12.354], [5.347, 4.935, 7.734], [2.652, 1.445, 11.491], [4.253, 4.158, 8.644], [8.092, 9.7, 15.159], [7.31, 9.97, 7.291], [6.509, 3.121, 14.503], [9.283, 6.524, 11.44], [4.71, 5.647, 6.419], [8.597, 3.54, 10.422], [0.608, 2.029, 8.065], [0.932, 1.259, 5.554], [0.92, 0.357, 10.051], [3.703, 7.352, 8.097], [1.602, 6.752, 9.945], [5.804, 9.42, 7.359], [0.694, 0.665, 15.832], [6.774, 4.705, 14.414], [8.168, 1.87, 6.91], [10.462, 1.484, 9.46], [9.794, 10.191, 6.786], [5.858, 1.506, 18.069], [4.219, 3.071, 16.62], [1.735, 4.023, 12.305], [0.265, 6.257, 5.666], [1.03, 7.616, 7.738], [5.348, 8.243, 6.291], [2.071, 10.156, 7.208], [5.714, 8.797, 8.863], [7.937, 3.423, 7.283], [10.028, 2.697, 10.451], [8.584, 0.428, 7.533], [2.463, 0.199, 10.48], [2.565, 2.638, 12.619], [6.522, 9.554, 14.713], [6.418, 3.913, 7.106], [10.377, 4.962, 6.573], [2.784, 7.264, 5.681], [4.258, 7.15, 10.583], [6.159, 10.529, 13.482], [8.236, 5.112, 14.922], [4.642, 8.99, 18.596], [0.256, 6.779, 8.904], [1.607, 0.346, 14.524], [8.694, 5.056, 10.986], [2.973, 2.084, 6.985], [9.609, 7.203, 9.924], [0.846, 8.879, 5.339], [6.419, 5.247, 12.916], [8.918, 4.305, 6.328], [4.296, 1.954, 17.772], [3.753, 0.334, 24.461], [10.373, 7.332, 22.998], [6.239, 2.083, 22.698], [8.321, 5.128, 20.494], [6.237, 5.582, 22.705], [4.868, 7.422, 20.807], [6.654, 7.382, 16.985], [9.471, 5.414, 18.94], [4.355, 5.919, 18.467], [1.19, 3.56, 16.84], [0.988, 9.08, 22.705], [9.814, 9.358, 18.478], [0.985, 5.583, 22.711], [5.946, 7.427, 18.865], [9.446, 1.869, 17.964], [2.46, 2.083, 24.09], [3.398, 9.306, 16.765], [9.002, 3.831, 24.466], [8.962, 2.088, 22.502], [7.429, 8.639, 19.429], [10.134, 0.297, 20.921], [3.715, 2.09, 22.506], [7.822, 0.734, 19.863], [10.373, 3.832, 22.994], [2.591, 2.047, 20.676], [9.778, 7.245, 16.304], [6.074, 1.957, 20.131], [9.454, 2.024, 20.06], [6.238, 9.081, 22.702], [6.19, 7.978, 14.446], [1.27, 6.162, 18.046], [3.714, 9.08, 22.509], [3.751, 3.832, 24.464], [8.96, 5.581, 22.509], [2.459, 5.581, 24.094], [3.332, 8.882, 20.221], [1.63, 8.53, 16.039], [9.1, 9.127, 20.352], [2.459, 9.081, 24.093], [0.908, 1.782, 17.454], [9.002, 0.335, 24.456], [9.0, 7.332, 24.468], [7.708, 9.081, 24.09], [10.059, 7.3, 20.784], [10.376, 0.333, 22.989], [6.56, 3.831, 24.515], [3.71, 5.581, 22.508], [7.71, 2.083, 24.086], [3.75, 7.331, 24.462], [5.126, 0.333, 22.991], [6.563, 0.334, 24.515], [1.31, 3.831, 24.521], [0.892, 5.68, 20.002], [7.708, 5.581, 24.092], [6.678, 5.857, 19.85], [4.077, 5.472, 20.371], [1.313, 0.333, 24.516], [1.31, 7.334, 24.525], [6.56, 7.333, 24.518], [2.375, 4.336, 20.303], [1.004, 2.069, 19.475], [3.976, 2.417, 19.286], [5.122, 3.832, 22.99], [8.962, 9.078, 22.507], [5.142, 3.792, 20.939], [2.197, 8.973, 18.479], [0.988, 2.084, 22.702], [5.123, 7.33, 22.992], [5.178, 0.454, 20.928], [0.602, 8.049, 17.603], [10.216, 3.963, 20.904], [2.361, 7.021, 20.438], [5.625, 10.088, 16.007], [2.148, 4.068, 9.508], [5.569, 4.262, 11.292], [2.551, 6.655, 12.353], [3.088, 5.212, 16.565], [0.762, 9.968, 13.488], [8.255, 11.056, 12.323], [2.518, 0.149, 20.679], [4.159, 7.491, 16.1], [4.838, 1.654, 14.616], [9.857, 8.261, 14.248], [7.682, 10.377, 17.578], [9.729, 4.992, 16.605], [1.526, 5.514, 14.563], [3.13, 0.868, 17.416], [5.614, 5.504, 15.36], [7.756, 3.263, 20.195], [3.108, 10.336, 14.925]]}, "run_times": ["melt and quench of 2 cells with the learned potential PET-MAD, 64 runs (162 atoms): 4,202 to 8,250 s each on 4 vCPUs (AMD EPYC).", "r²SCAN relaxation, 127 runs (162 atoms): 141 to 1,299 s each on 16 vCPUs (AMD EPYC, Intel Xeon).", "HSE06 single point, 4 runs (162 atoms): 503 to 770 s each on 16 vCPUs (AMD EPYC, Intel Xeon)."]}